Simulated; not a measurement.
{"formula": "Sr2Pt4ZnSi3", "space_group": "P-4m2", "property": "relaxed structure and formation energy", "method": {"name": "r²SCAN", "program": "our DFT code", "known_error": "On alloys and other crystals with few anions or none in our tests, it missed measured formation enthalpies by 0.05 eV per atom and volumes by 1.5% on average. Its competing phases and elements may have used one too. Put on one zero, their energies agreed within 0.13 meV per atom in nine of ten, but about one magnetic run in fifty ended in another state."}, "notes": ["A learned potential took the relaxation's first steps, and DFT finished it. No distortion of lower symmetry was looked for, except any that an order of spins or orbitals brings, so the crystal may be unstable against one.", "The values with spin–orbit coupling rest on a further run, with no atom moved. All the others leave it out. In our tests on six compounds, our DFT code and VASP differed by 0.01 eV per atom on average in the coupling's effect on the formation energy.", "The hull is built from a list of measured and predicted phases of these elements, in the same method. Most of those were relaxed by a learned potential and then loosely by DFT, which in a few left the potential's cell as it was.", "In our tests the cohesive energies of 22 transition metals missed by 0.4 eV per atom on average, and a compound carries its elements' errors in proportion.", "The states at the Fermi level are averaged over about 0.1 eV.", "A label such as Pt1 counts that element's sites, in the structure's order.", "Our list of phases has no other structure of this formula, so none was compared."], "structure": {"cell": {"a": 4.348, "c": 9.829}, "sites": [["Sr", "2g", 0, 0.5, 0.2534], ["Pt", "1a", 0, 0, 0], ["Pt", "1b", 0.5, 0.5, 0], ["Pt", "2g", 0, 0.5, 0.6309], ["Zn", "1c", 0.5, 0.5, 0.5], ["Si", "1d", 0, 0, 0.5], ["Si", "2g", 0, 0.5, 0.8769]], "relaxed_in": "r²SCAN", "before_relaxation": {"source": "a calculated one from the Alexandria database", "space_group": "P-4m2", "cell": {"a": 4.386, "c": 9.872}, "sites": [["Sr", "2g", 0, 0.5, 0.2536], ["Pt", "1a", 0, 0, 0], ["Pt", "1b", 0.5, 0.5, 0], ["Pt", "2g", 0, 0.5, 0.6322], ["Zn", "1c", 0.5, 0.5, 0.5], ["Si", "1d", 0, 0, 0.5], ["Si", "2g", 0, 0.5, 0.8781]]}}, "values": {"formation_energy_eV_per_atom": -0.944, "energy_above_hull_meV_per_atom": 13, "cohesive_energy_eV_per_atom": 5.12, "band_gap_eV": 0.0, "states_at_fermi_level_per_eV_per_atom": 0.5, "unenhanced_sommerfeld_coefficient_mJ_per_K2_per_mol_of_atoms": 1.17, "density_g_per_cm3": 9.88, "volume_Å3_per_atom": 18.58, "magnetic_order": "none", "formation_energy_with_spin_orbit_eV_per_atom": -0.923, "band_gap_with_spin_orbit_eV": 0.0, "states_at_fermi_level_with_spin_orbit_per_eV_per_atom": 0.48, "dimensions_of_bonding": 3, "is_polar": false, "nearest_neighbours_Å": {"Pt–Si": 2.42, "Pt–Zn": 2.53, "Sr–Zn": 3.26}, "neighbours": {"Sr": "2 Zn at 3.26 Å, 6 Si (2 at 3.26 and 4 at 3.33 Å) and 8 Pt (4 at 3.28 and 4 at 3.31 Å) [1 more Si at 3.70 Å]", "Pt1 and Pt2": "4 Si at 2.49 Å, 4 Pt at 3.07 Å and 4 Sr at 3.31 Å", "Pt3": "3 Si (1 at 2.42 and 2 at 2.53 Å), 2 Zn at 2.53 Å and 4 Sr at 3.28 Å", "Zn": "4 Pt at 2.53 Å, 4 Si at 3.07 Å and 4 Sr at 3.26 Å", "Si1": "4 Pt at 2.53 Å, 4 Zn at 3.07 Å and 4 Sr at 3.26 Å", "Si2": "5 Pt (1 at 2.42 and 4 at 2.49 Å) and 4 Sr at 3.33 Å [1 more Sr at 3.70 Å]"}, "shortest_distances_of_other_pairs_Å": {"Si–Si": 3.91}, "lowest_mixture_of_other_formulas": [{"formula": "SrPt2Si2", "space_group": "C2/c", "share_of_atoms": 0.5, "formation_energy_eV_per_atom": -1.004, "structure_is_from": "our own calculations"}, {"formula": "SrPtSi", "space_group": "P2_13", "share_of_atoms": 0.3, "formation_energy_eV_per_atom": -1.095, "structure_is_from": "the Materials Project"}, {"formula": "PtZn", "space_group": "P4/mmm", "share_of_atoms": 0.2, "formation_energy_eV_per_atom": -0.632, "structure_is_from": "the Materials Project"}], "energy_above_that_mixture_meV_per_atom": 13}, "notes_on_the_results": {"notes": ["The formation energy is relative to fcc Sr (ferromagnetic in r²SCAN, unlike the real metal; the moments lower it by about 8 meV per atom), fcc Pt, hcp Zn and diamond Si.", "The relaxed crystal is itself among the listed phases, one from Alexandria.", "No lower state came from starting with parallel or opposed spins."]}, "run_times": {"relaxation_and_ground_state": ["The learned potential PET-MAD, first guess at the structure, which DFT may not use (10 atoms): 19 s on 4 vCPUs (AMD EPYC).", "Our DFT code, r²SCAN single point, 9 runs (10 atoms): from 13 s (192 k-points, light settings) to 29 s (192 k-points, spin-polarised, light settings) on 4 vCPUs (AMD EPYC), summing to 3.0 min.", "Our DFT code, r²SCAN single point, 3 runs (20 atoms, spin-polarised, light settings): from 22 s (98 k-points) to 62 s (128 k-points) on 16 vCPUs, summing to 1.8 min.", "Our DFT code, r²SCAN relaxation (10 atoms, 196 k-points, 4 steps): 27 s on 4 vCPUs (AMD EPYC).", "Our DFT code, r²SCAN relaxation (10 atoms, 486 k-points, 5 steps): 23 s on 16 vCPUs (AMD EPYC).", "Our DFT code, r²SCAN single point with band energies (10 atoms, 256 k-points, bands at 126 k-points): 15 s on 16 vCPUs (AMD EPYC).", "Our DFT code, r²SCAN single point with density of states (10 atoms, 147 k-points, 1,176-point k-mesh for the density of states): 25 s on 4 vCPUs (AMD EPYC).", "Our DFT code, r²SCAN+SOC single point with density of states (10 atoms, 147 k-points, 1,176-point k-mesh for the density of states): 53 s on 16 vCPUs (AMD EPYC).", "Together these used 71 vCPU-minutes."]}}